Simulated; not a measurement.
{"step": "CuCl* + Al* → AlCl* + Cu*", "covered_by": "Al*, 23 in the cell, or 15.7 a nm²", "face": "θ-CuAl₂(001)", "about": "Part of a network of reactions for the thermal atomic layer deposition of CuAl2 on itself. The slab was cut from the crystal at rev-vdW-DF2's lattice (a = 6.044, c = 4.870 Å), and is 7.1 Å thick, with its lowest 55% of atoms held and Al outermost. In rev-vdW-DF2 it had the lowest surface energy of 29 endings of 9 low-index faces that aren't polar, each in its smallest cell, at chemical potentials midway between those of the film's equilibria with its two neighbouring solids. In rev-vdW-DF2's tests of this slab with Cl, CO and an adatom, a finer k-mesh than the energies' moved an energy of adsorption by up to 0.07 eV (5.8%), a wider cell (where the site was the same) by 0.02 eV (1.8%), and more held layers by 0.10 eV (8.0%), where the percentages are of those energies' mean size. The film is taken to be this form of the crystal, though it may grow in another, or be amorphous.", "method": "Plane-wave PAW DFT in our DFT code. rev-vdW-DF2 made the structures and vibrations, from starts that learned potentials proposed, and r²SCAN+rVV10, optB88-vdW and RPBE are single points on those structures. optB88-vdW is close kin to rev-vdW-DF2, so their agreement shows little. RPBE has no dispersion, so it binds large fragments too weakly, to the slab and to each other. A star marks what is adsorbed. Energies are electronic, with no zero-point energy unless they say so. PET-MAD ran with D3 dispersion. The slab is Al64Cu24, with its lowest 48 atoms held, in a cell of 1.46 nm² by 25 Å, with a dipole correction. Its k-mesh is 3×3 for structures and 3×3 for energies, which are extrapolated from a Gaussian smearing of 0.2 eV. Each energy had a search for lower electronic states. rev-vdW-DF2's also tested for a magnet, and the other methods have spin only where it found one. In a bond or a structure the slab's atoms are marked (s) and the layer's (l), and z is from the slab's highest atom under the layer alone. Atoms count as bonded within 1.22 times the sum of their covalent radii plus 0.1 Å, and hollows of different stacking aren't told apart. Wavenumbers are with the slab held still, so by the reduced mass the stretch of a bond to one of its atoms is too low, by up to about half where that atom is much the lighter. The layer is held still too, so the stretch of a heavy atom's bond to one of its light atoms can be several times too low. The layer serves as the surface. Its atoms stay near their places in the lowest arrangement found in which all touch the slab, and none of the slab's moves by over about 1.8 Å. Each energy is taken against that layer alone. Whatever the equation names is added to the whole layer. Whether such a layer would form, or last at a process's temperature, isn't tested here. Each reactant and product is at its lowest found, in a cell of its own with the whole layer.", "the_layer_alone_in_rev-vdW-DF2": {"copies_by_their_bonds": {"Al to 4 Al and 1 Cu": 7, "Al to 1 Al": 6, "Al to 2 Al": 5, "Al to 3 Al": 3, "no bond to the slab": 2}, "contacts_of_bonding_length_between_copies": {"Al–Al": 59}}, "search": "The learned potential PET-MAD began 18 scans and 40 guesses with the bonds half made, and refined the lowest. DFT tried 3 of its lowest paths, and a lower one may exist. Moves between sites are taken to be faster than the step.", "known_errors": ["Against 15 barriers of small molecules on Ru, Rh, Ir and NiAl, derived from measurements (three are those of functionals that match molecular beams, one of them RPBE), the mean absolute error was 0.41 eV (46% of the mean size) in rev-vdW-DF2, 0.50 (55%) in r²SCAN+rVV10, 0.35 (39%) in optB88-vdW and 0.16 (18%) in RPBE. On average rev-vdW-DF2 put the 7 from the gas 0.56 eV (77%) too low, the 5 splittings on the surface 0.29 eV (31%) too low and the 3 recombinations 0.28 eV (22%) too high. In rev-vdW-DF2, 29 differences between them of over 0.2 eV (0.87 on average) were 58% off, and 86% had the right sign. So rev-vdW-DF2 missed our pass mark (0.2 eV and 25%, with differences under 50% off and 85% right in sign). RPBE met it. Trends between faces are barely tested. No measured case had a halogen, a precursor or a large ligand, or was on Mo or a silicide.", "In all 26 whole reactions that were checked against tabulated enthalpies (of metal halides, carbonyls and RuO₄), all four methods put the way from the gaseous precursor to the film too far uphill, by a mean 1.6 to 1.9 eV a molecule (47% to 57% of the mean size). Their spread doesn't show this error, and how it's shared among the steps is unknown.", "That check is of clean faces. Among spectators only two values were checked, water's binding among O on Ru and CO's barrier to burning among O on Rh (with 0.44 of a layer, against the measured 0.5), and the mean absolute error was 0.18 eV (20% of the mean size) in rev-vdW-DF2, 0.33 (37%) in r²SCAN+rVV10, 0.18 (21%) in optB88-vdW and 0.27 (30%) in RPBE. These are too few for a pass.", "A lower arrangement may exist. A fragment that is no step's reactant has seldom had such a start.", "Of 161 random states and tops on covered faces, a search twice as long from another seed found one lower by over 0.1 eV for 29 (18%), by 1.12 eV at most, and only a higher one for 25. It found one for 1 of the 2 that had none.", "In 14 random cases with no spin in the narrower cells, VASP's r²SCAN+rVV10 gave the saddles' heights over their two ends within 0.008 eV of this program's on average (1.0% of their mean size), and 0.04 eV at worst."], "outcome": "On the lowest proposed path DFT couldn't converge this step's saddle, so the barrier is only an estimate, which may be too high or too low. The top is no stationary point: DFT relaxed it with its reacting coordinates held where PET-MAD's path was highest, and with springs on any other bond within the adsorbate that was about to part. ", "top_above_the_products_eV": {"clean": {"r²SCAN+rVV10": 0.41, "optB88-vdW": 0.33, "RPBE": 0.15}}, "reaction_energy_eV": {"covered": {"rev-vdW-DF2": -0.48, "r²SCAN+rVV10": -0.53, "optB88-vdW": -0.55, "RPBE": -0.46, "range": "0.09 eV, 18% of their mean size (0.07 eV without RPBE)", "signs": "agree"}}, "in_rev-vdW-DF2": {"apart": {"CuCl*": "Cu to 6 Al; Cl to 1 Al", "Al*": "Al to 6 Al", "AlCl*": "Al to 4 Al", "Cu*": "Cu to 8 Al"}, "at_the_top": {"bonds_to_the_slab_Å": {"Cu1–Al(l)": [2.4, 2.43, 2.49, 2.5, 2.52], "Cu1–Al(s)": [2.61], "Cl2–Al(l)": [2.31], "Al3–Al(l)": [2.72, 2.76, 2.83, 2.87, 2.9, 2.98]}, "bader_charge_e": "not given, as its basins were doubtful", "work_function_eV": {"the_layer_alone": 4.32, "with_it": 4.41}, "wavenumbers_cm-1": "84i 43 110 117 163 165 169 180 229", "structure_Å": "Cu1 0.00 0.00 2.42; Cl2 1.67 1.31 4.33; Al3 3.48 3.40 3.59; Al(s) -0.20 -0.42 -0.15; Al(l) 1.92 1.55 2.04; Al(l) -2.48 0.13 2.79; Al(l) -0.94 1.99 1.39; Al(l) 1.77 -1.49 1.48; Al(l) -1.09 -2.11 2.04; Al(l) 6.20 3.00 3.40; Al(l) 1.99 4.26 1.34; Al(l) 3.07 6.22 3.04; Al(l) 4.96 4.79 1.79; Al(l) 4.77 1.87 1.39"}}, "notes": ["The equation's Al* is a further atom on the whole layer, which is often bound more weakly than the layer's own, and its coverage isn't the layer's. Handing the same piece to the layer's own atoms is another step, the plain splitting."], "doubts": ["Some of these results are doubtful; see the notes after them."], "notes_on_the_results": {"doubts": ["CuCl* moves distant atoms of the slab or the layer by up to 1.48 Å, so its energy may include a change of the face itself.", "In rev-vdW-DF2 2 of 5 starts of CuCl* didn't stay as they were. The lowest of those became Cu* + Cl*, 0.27 eV below the given state, which may be short-lived.", "On PET-MAD 7 of 40 starts of CuCl* broke up, so it may split as it lands. Its state is only the lowest that stayed whole.", "Al* moves distant atoms of the slab or the layer by up to 0.49 Å, so its energy may include a change of the face itself.", "AlCl* moves distant atoms of the slab or the layer by up to 0.51 Å, so its energy may include a change of the face itself.", "In rev-vdW-DF2 2 of 5 starts of AlCl* didn't stay as they were. The lowest of those moved an atom of the surface by 1.6 Å, 0.00 eV below the given state.", "Cu* moves distant atoms of the slab or the layer by up to 0.45 Å, so its energy may include a change of the face itself.", "In rev-vdW-DF2 2 of 4 starts of Cu* didn't stay as they were. The lowest of those moved an atom of the surface by 2.5 Å, 0.00 eV above the given state.", "Cu* on the clean face moves distant atoms of the slab by up to 0.63 Å, so its energy may include a change of the face itself.", "The top moves distant atoms of the slab or the layer by up to 1.23 Å, so its energy may include a change of the face itself.", "On the clean face, the new bond has already formed in the minimum before the top. DFT didn't follow the way there, so the barrier may be too low."]}, "run_times": ["a search for a fragment's layers with the learned potential PET-MAD (116 atoms): 3,541 s on 16 vCPUs (AMD EPYC).", "anneals by molecular dynamics, and relaxations with a learned potential, and not DFT (111 atoms): 121 s on one shared H100.", "relaxations with a learned potential, and not DFT (111 atoms): 2 s on one shared H100.", "rev-vdW-DF2 relaxation of a slab in our DFT code, 8 runs (111 atoms): 81 to 266 s each on 16 vCPUs (AMD EPYC).", "rev-vdW-DF2 single point on a slab in our DFT code, with a search for lower electronic states, 4 runs (111 to 114 atoms): 129 to 780 s each on 16 vCPUs (AMD EPYC, Intel Xeon).", "a search for a fragment's poses with the learned potential PET-MAD (113 atoms): 513 s on 16 vCPUs (AMD EPYC).", "a search for a step's saddles with the learned potential PET-MAD (114 atoms): 2,305 s on 16 vCPUs (Intel Xeon).", "rev-vdW-DF2 search for a saddle and its ends in our DFT code, with the learned potential PET-MAD choosing the steps (114 atoms): 2,399 s on 32 vCPUs (Intel Xeon).", "r²SCAN+rVV10 single point on a slab in our DFT code, with a search for lower electronic states, 2 runs (111 to 114 atoms): 141 to 148 s each on 16 vCPUs (AMD EPYC).", "optB88-vdW single point on a slab in our DFT code, with a search for lower electronic states, 2 runs (111 to 114 atoms): 48 to 70 s each on 16 vCPUs (AMD EPYC).", "RPBE single point on a slab in our DFT code, with a search for lower electronic states, 2 runs (111 to 114 atoms): 43 to 45 s each on 16 vCPUs (AMD EPYC).", "rev-vdW-DF2 force constants of an adsorbate by finite differences in our DFT code (114 atoms): 719 s on 16 vCPUs (AMD EPYC)."]}